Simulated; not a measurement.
{"formula": "SrCo(SeO4)2", "space_group": "R-3", "property": "magnetic ordering temperature, exchange couplings and magnons", "method": {"name": "r²SCAN+U (U = 2.3 eV on Co) fit to collinear orders' energies, with a classical Monte Carlo", "program": "The DFT code and UppASD 6.0.2", "known_error": "On oxides and fluorides with a U it was mostly too low, and came within a quarter of the measured ordering temperature for 7 of 9 in our first test but only 1 of 11 in a second, where it gave 0.1 to 2 times the measured one, and it was far too high for a ferromagnetic iodide."}, "notes": ["These values belong to the calculated collinear order, which may well not be the real one, and another order would have others.", "The couplings are from the energies of collinear orders, with the relaxed crystal held. 6 runs were made, in cells of up to 24 atoms. The k-meshes have 36 to 49 points.", "They are fitted to E = −Σ J e·e over pairs of unit vectors, so a positive J favours parallel spins. There are 3 couplings, out to 9.2 Å, which take in those of longer bonds. The fit has no separate term for one bond within that reach, at 8.60 Å, so its coupling is either missing or taken in by others. They have as many terms as there are energies, so nothing tests the fit.", "The Curie–Weiss temperature is much rougher than an ordering temperature, and can have the wrong sign where couplings compete.", "A coupling's neighbours are the number of such pairs that an atom of its first site has, on average.", "With the same couplings, quantum spins S would have mean-field and Curie–Weiss temperatures (S + 1)/S times as large as these classical ones.", "With a U the couplings and magnons may still be too strong. Classical spins order too low, which can hide that in the temperature.", "The remaining notes are on the crystal's structure and ground state.", "In our tests on oxides, the gap in r²SCAN with a U missed measured ones by 0.5 eV on average, and was about as often too wide as too narrow.", "r²SCAN+U can choose the wrong magnetic order, or give one to a crystal that really has none."], "caution": "The crystal's structure or ground state is in some doubt; see the notes after the results.", "structure": {"cell": {"a": 4.963, "c": 21.615}, "sites": [["Sr", "3a", 0, 0, 0], ["Co", "3b", 0, 0, 0.5], ["Se", "6c", 0, 0, 0.2451], ["O", "6c", 0, 0, 0.3214], ["O", "18f", -0.0013, 0.3191, 0.224]], "relaxed_in": "r²SCAN+U (U = 2.3 eV on Co)", "starting_structure": "a calculated one from the Alexandria database"}, "values": {"curie_temperature_K": 1.2, "mean_field_temperature_K": 2.1, "curie_weiss_temperature_K": 2.1, "model_keeps_the_order": true, "magnon_bandwidth_meV": 0.54, "spin_wave_stiffness_meV_Å2": 0.87, "exchange_stiffness_pJ_per_m": 0.01, "mean_spins_with_what_they_induce_μB": {"Co": 3.0}, "chief_couplings": [{"pair": "Co–Co", "distance_Å": 4.96, "neighbours": 6, "J_meV": 0.09}, {"pair": "Co–Co", "distance_Å": 7.75, "neighbours": 6, "J_meV": 0.0}, {"pair": "Co–Co", "distance_Å": 9.21, "neighbours": 6, "J_meV": 0.0}]}, "ground_state": {"method": "r²SCAN+U", "program": "dft", "energy_above_hull_meV_per_atom": 51, "magnetic_order": "ferromagnetic", "kind_of_order_is_decided_in_this_method": false}, "notes_on_the_results": {"notes": ["All of one atom's couplings add up to: Co +0.55 meV.", "In the model this order is stable against every small turn, so no spiral, canting or other order lies lower.", "The magnons are from linear spin-wave theory without anisotropy. Their stiffness is the geometric mean of three principal values that run from 0.13 to 2.2 meV Å².", "The remaining notes are on the crystal's structure and ground state.", "The magnetic order is undecided, since the lowest states are too close to rank with confidence."]}, "run_times": {"this_property": ["r²SCAN+U single point, 6 runs (24 atoms, spin-polarised): from 9 s (49 k-points) to 13 s (36 k-points) on 16 vCPUs (AMD EPYC), summing to 67 s.", "UppASD, classical Heisenberg Monte Carlo temperature scan with the model's ground state and spin waves (1 spin and 9 couplings per cell, supercells of some thousands of spins): 17 s on 16 vCPUs (Intel Xeon).", "Together these used 22 vCPU-minutes."]}}